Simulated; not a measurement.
{"formula": "BaCuZn", "space_group": "P6_3/mmc", "property": "relaxed structure and formation energy", "method": {"name": "r²SCAN", "program": "dft", "known_error": "On alloys and other crystals with few anions or none in our tests, it missed measured formation enthalpies by 0.05 eV per atom and volumes by 1.5% on average. Its competing phases and elements may have used any of our builds. Put on one zero, their energies agreed within 0.13 meV per atom in nine of ten, but about one magnetic run in fifty ended in another state."}, "notes": ["A learned potential took the relaxation's first steps, and DFT finished it. No distortion of lower symmetry was looked for, except any that an order of spins or orbitals brings, so the crystal may be unstable against one.", "The hull is built from a list of measured and predicted phases of these elements, in the same method. Most of those were relaxed by a learned potential and then loosely by DFT, which in a few left the potential's cell as it was.", "In our tests the cohesive energies of 22 transition metals missed by 0.4 eV per atom on average, and a compound carries its elements' errors in proportion.", "The states at the Fermi level are averaged over about 0.1 eV.", "The formation energy is relative to bcc Ba, fcc Cu and hcp Zn."], "structure": {"cell": {"a": 4.467, "c": 9.149}, "sites": [["Ba", "2a", 0, 0, 0], ["Cu", "2c", "1/3", "2/3", 0.25], ["Zn", "2d", "1/3", "2/3", 0.75]], "relaxed_in": "r²SCAN", "before_relaxation": {"source": "a calculated one from the Alexandria database", "space_group": "P6_3/mmc", "cell": {"a": 4.527, "c": 9.191}, "sites": [["Ba", "2a", 0, 0, 0], ["Cu", "2c", "1/3", "2/3", 0.25], ["Zn", "2d", "1/3", "2/3", 0.75]]}}, "values": {"formation_energy_eV_per_atom": -0.095, "energy_above_hull_meV_per_atom": 55, "cohesive_energy_eV_per_atom": 2.56, "band_gap_eV": 0.0, "states_at_fermi_level_per_eV_per_atom": 0.69, "unenhanced_sommerfeld_coefficient_mJ_per_K2_per_mol_of_atoms": 1.63, "density_g_per_cm3": 5.59, "volume_Å3_per_atom": 26.35, "magnetic_order": "none", "dimensions_of_bonding": 3, "is_polar": false, "nearest_neighbours_Å": {"Cu–Zn": 2.58, "Ba–Zn": 3.45}, "neighbours": {"Ba": "6 Zn at 3.45 Å and 6 Cu at 3.45 Å", "Cu": "3 Zn at 2.58 Å and 6 Ba at 3.45 Å", "Zn": "3 Cu at 2.58 Å and 6 Ba at 3.45 Å"}, "lowest_mixture_of_other_formulas": [{"formula": "BaCu2Zn", "space_group": "R-3m", "share_of_atoms": 0.533, "formation_energy_eV_per_atom": -0.129, "structure_is_from": "Alexandria"}, {"formula": "BaCuZn2", "space_group": "P2_1/m", "share_of_atoms": 0.267, "formation_energy_eV_per_atom": -0.194, "structure_is_from": "Alexandria"}, {"formula": "Ba2Zn", "space_group": "I4/mmm", "share_of_atoms": 0.2, "formation_energy_eV_per_atom": -0.149, "structure_is_from": "the Materials Project"}], "energy_above_that_mixture_meV_per_atom": 55}, "notes_on_the_results": {"notes": ["Another structure of this formula, one from Alexandria in space group P-6m2, lies 3 meV per atom above the crystal, which counts as a tie, and has nearly the same volume.", "No lower state came from starting with parallel spins."]}, "run_times": {"relaxation_and_ground_state": ["The learned potential PET-MAD, first guess at the structure, which DFT may not use (6 atoms): 13 s on 4 vCPUs (AMD EPYC).", "r²SCAN single point, 5 runs (6 atoms): from 8 s (726 k-points) to 14 s (256 k-points, spin-polarised, light settings) on 4 vCPUs, summing to 51 s.", "r²SCAN relaxation (6 atoms, 324 k-points, 5 steps): 24 s on 4 vCPUs (Intel Xeon).", "r²SCAN single point with band energies (6 atoms, 405 k-points, bands at 128 k-points): 14 s on 4 vCPUs (Intel Xeon).", "Together these used 6.8 vCPU-minutes."]}}